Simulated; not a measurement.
{"formula": "Gd3NbO7", "space_group": "C222_1", "property": "vacancy", "of": {"defect": "Gd vacancy", "site": ["Gd", "8c", 0.2325, 0.2685, 0.7593], "charge": 0}, "method": {"name": "r²SCAN supercell, relaxed in a fixed cell", "program": "dft", "known_error": "In 25 pure metals the vacancy's energy was 0.3 eV from the measured one on average and up to 1.1 eV off, and five vacancies other than O's in compounds with a gap were 0.2 to 1.1 eV too low; no alloy or metallic compound was checked, and of magnetic compounds only two oxides, whose O vacancies were 0.3 and 0.9 eV too high."}, "notes": ["It is in an antiferromagnetic supercell of 66 atoms that repeats every 10.0 Å.", "In the compound the chemical potential of Gd is at most its element's, and wherever it is lower, the vacancy costs less by as much.", "Only the neutral defect was calculated, though in a crystal with a gap a charged one may cost less.", "An element's sites are numbered in the order in which the structure lists them.", "The remaining notes are on the crystal's structure and ground state.", "In a wide-gap oxide of Ti, V, Nb, Ta, Mo or W, the gap in r²SCAN is typically 0 to 15% below the measured edge of absorption, by our tests.", "r²SCAN can choose the wrong magnetic order, or give one to a crystal that really has none."], "caution": "Some of these results are doubtful; see the notes after them.", "structure": {"cell": {"a": 7.6, "b": 10.618, "c": 7.522}, "sites": [["Gd", "4a", 0.0347, 0, 0], ["Gd", "8c", 0.2325, 0.2685, 0.7593], ["Nb", "4a", 0.5023, 0, 0], ["O", "4b", 0, 0.1288, 0.25], ["O", "4b", 0, 0.5654, 0.25], ["O", "4b", 0, 0.8612, 0.25], ["O", "8c", 0.1763, 0.373, 0.0439], ["O", "8c", 0.2041, 0.3778, 0.4772]], "relaxed_in": "r²SCAN", "starting_structure": "a calculated one from the Materials Project"}, "values": {"formation_energy_with_its_atom_put_in_its_element_eV": 11.8, "the_same_with_no_atom_moved_eV": 15.26, "element_as": "ferromagnetic hcp Gd (space group P6_3/mmc)", "change_of_net_moment_muB": 6.0}, "ground_state": {"method": "r²SCAN", "program": "dft", "energy_above_hull_meV_per_atom": 0, "magnetic_order": "antiferromagnetic", "kind_of_order_is_decided_in_this_method": false}, "notes_on_the_results": {"notes": ["Of the sites that DFT relaxed, the cheapest is Gd2.", "Relaxing moves the nearest atoms: 7 O by between 0.42 Å inwards and 1.37 Å outwards. The distances that shorten by 0.4 Å or more, to under 3.6 Å, are 6 Gd–O from 3.06 to 2.50 Å, 1 Nb–O from 3.93 to 2.16 Å, 1 Gd–Nb from 3.95 to 3.54 Å, 1 Gd–O from 3.98 to 2.62 Å, 1 O–O from 2.91 to 1.33 Å, 1 O–O from 2.89 to 2.44 Å and 6 more, which may include new bonds. One further O atom moves by 0.7 Å.", "The crystal's gap in r²SCAN is 3.24 eV, and the vacancy leaves 1.0 electrons in it, about 0.4 eV above the valence band, and 1.0 empty states in it, about 1.4 eV above the valence band. Further filled levels lie up to about 0.2 eV above the valence band.", "Many real oxides, nitrides and halides trap a hole on one or two anions beside a cation's vacancy, and a functional without exact exchange tends to spread it. So such a vacancy's empty levels may lie much deeper in the gap, and nothing here shows that it is a shallow acceptor.", "A learned potential (PET-OMat) gave DFT its first guesses. It also pushed the atoms around this vacancy to look for other minima, and the lowest that it reached in that way led DFT to the form that counts. Such a search can miss a still lower one. Eight further starting structures for DFT had a new bond between two of the vacancy's anions. Those gave no clearly lower form. Also relaxed: Gd2 from a starting structure with bonded anions, 0.40 eV higher (its largest move is O's 0.95 Å, its shortest new contact is O–O at 1.32 Å and its highest filled level lies about 0.5 eV above the valence band); Gd1 from a starting structure with bonded anions, 0.91 eV higher (its largest move is O's 1.49 Å and its shortest new contact is O–O at 1.33 Å); Gd1 from a pushed guess, 0.98 eV higher (its largest move is O's 1.24 Å and its shortest new contact is O–O at 1.34 Å); Gd1 from a starting structure with bonded anions, 1.24 eV higher; Gd2 from a starting structure with bonded anions, 1.30 eV higher; Gd2 from its first guess, 1.79 eV higher; Gd1 from its first guess, 1.85 eV higher; Gd1 from the undistorted crystal, 1.90 eV higher; Gd2 from a starting structure with bonded anions, 1.93 eV higher; Gd1 from a starting structure with bonded anions, 2.16 eV higher; Gd2 from a starting structure with bonded anions, 2.18 eV higher.", "The remaining notes are on the crystal's structure and ground state.", "The magnetic order is undecided, since the lowest states are too close to rank with confidence.", "The gap depends on the order: in r²SCAN and on the same k-points, another state, with a net moment of 7.0 μB per formula unit, has a gap that is 0.16 eV narrower."]}, "run_times": {"this_property": ["The learned potential PET-OMat, relaxations of a supercell with a vacancy (65 atoms, 2 defect positions): 1.9 min on 16 vCPUs (AMD EPYC).", "r²SCAN relaxation in a fixed cell, 15 runs (9 k-points, spin-polarised): from 1.9 min (66 atoms, 8 steps) to 4.6 min (65 atoms, 15 steps) on 16 vCPUs (AMD EPYC), summing to 55 min.", "r²SCAN single point, 9 runs (spin-polarised): from 28 s (22 atoms, 72 k-points) to 2.3 min (65 atoms, 24 k-points) on 16 vCPUs (AMD EPYC), summing to 12 min.", "r²SCAN single point (22 atoms, 3×3×3 k-mesh, spin-polarised): 36 s on 4 vCPUs (AMD EPYC).", "Together these used 19 vCPU-hours.", "Its runs, timed or not, include those on the perfect crystal, but not any shared ones behind its element's energy."]}}